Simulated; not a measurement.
{"formula": "LiSmSn", "space_group": "P6_3mc", "property": "Bader charges", "method": {"name": "r²SCAN, with Bader's analysis of the density", "program": "our DFT code", "known_error": "In our tests on ten compounds of lanthanides with 4f in the core, our DFT code's charge on the lanthanide was 0.03 to 0.08 e higher than VASP's, and no other element's differed by more."}, "notes": ["A Bader charge is not an oxidation state: in a salt it's usually smaller, and in an alloy it also counts how the atoms share the space.", "Our own script averages the atoms' charges, and gives any maximum of the density on a bond between two like atoms of a non-metal or metalloid to those atoms.", "Electrons between the atoms, as in an electride, count as an atom's unless the density has a maximum there.", "The values leave out spin–orbit coupling.", "The remaining notes are on the crystal's structure and ground state.", "Sm is calculated as trivalent, with its 4f electrons held in the core, so their moment and levels are left out. Its PAW file is pslibrary's, regenerated with an added f projector that was set by agreement with VASP.", "The ground state's values with spin–orbit coupling are our DFT code's without it, plus the changes that VASP finds in r²SCAN, since our DFT code can't add it with our PAW files that hold 4f electrons in the core."], "caution": "The crystal's structure or ground state is in some doubt; see the notes after the results.", "values": {"mean_charges_e": {"Li": 0.84, "Sm": 1.4, "Sn": -2.24}, "mean_basin_volumes_Å3": {"Li": 3.7, "Sm": 22.5, "Sn": 46.8}}, "structure": {"cell": {"a": 9.435, "c": 7.582}, "sites": [["Li", "2b", "1/3", "2/3", 0], ["Li", "6c", 0.1668, 0.8332, 0.3858], ["Sm", "2a", 0, 0, 0.1746], ["Sm", "6c", 0.4889, 0.5111, 0.6801], ["Sn", "2b", "1/3", "2/3", 0.4134], ["Sn", "6c", 0.1667, 0.8333, 0.9445]], "relaxed_in": "r²SCAN", "starting_structure": "a calculated one from the Materials Project"}, "ground_state": {"method": "r²SCAN", "program": "our DFT code", "energy_above_hull_meV_per_atom": 0, "magnetic_order_without_4f_moments": "none"}, "notes_on_the_results": {"notes": ["The remaining notes are on the crystal's structure and ground state.", "Learned potentials relaxed some other structures of this formula and put them higher, and DFT didn't calculate them, so one may still be lower."]}, "run_times": {"this_property": ["Our DFT code, r²SCAN single point with Bader charges (24 atoms, 189 k-points): 21 s on 16 vCPUs (AMD EPYC)."]}}